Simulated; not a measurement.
{"formula": "La2MgTiO6", "space_group": "P2_1/c", "property": "a U for most anions' p and metals' d shells, and the gap", "method": {"name": "ACBN0, starting from the crystal as relaxed in r²SCAN", "program": "Octopus 16.4; Quantum ESPRESSO 7.5", "run_in": "PBEsol+U by ACBN0", "as_run": ["Octopus calculated a U, less its J, for each shell below, from its own orbitals and occupations by ACBN0, self-consistently in PBEsol, without spin or spin–orbit coupling and with no atom moved."], "by_quantity": ["band gap: PBEsol with ACBN0's U's"], "in_general": "ACBN0 gives most anions' p shells and most metals' filled or filling d shells a U, from their Hartree–Fock energy, self-consistently in PBEsol without spin–orbit coupling. Its orbitals aren't orthogonalised, which can change gaps by 1 eV. A magnet starts from its ground state's order, and its orbitals' states aren't searched. On 67 crystals, four magnetic, our tests missed measured gaps by 0.5 eV on average, and by up to 2.4. Octopus calculates the U's and the bands, and Quantum ESPRESSO checks the gap with the same U's. Our own scripts read the gaps from them."}, "notes": ["Octopus calculated a U, less its J, for each shell below, from its own orbitals and occupations by ACBN0, self-consistently in PBEsol, without spin or spin–orbit coupling and with no atom moved.", "The band edges were sought on the k-mesh, and at the ground state's own edges and nearest valleys."], "structure": {"cell": {"a": 5.558, "b": 5.588, "c": 9.624, "beta": 125.19}, "sites": [["La", "4e", 0.2562, 0.0323, 0.7495], ["Mg", "2a", 0, 0, 0], ["Ti", "2d", 0.5, 0, 0.5], ["O", "4e", 0.1795, 0.0172, 0.257], ["O", "4e", 0.2632, 0.7084, 0.0403], ["O", "4e", 0.3342, 0.221, 0.042]], "relaxed_in": "r²SCAN", "starting_structure": "a measured one from the Crystallography Open Database"}, "values": {"band_gap_by_ACBN0_in_eV": 4.22, "mean_U_of_the_most_electronegative_anion's_p_shell_by_ACBN0_in_eV": 7.7}, "notes_on_the_results": {"notes": ["Hubbard U: Ti 3d 0.18, O1 2p 7.72, O2 2p 7.74 and O3 2p 7.73 eV. No other shell gets one. A state counts towards a U by its share on that shell, so the U is smaller, often by half, where the shell's band mixes with another.", "Band gap: those U's give 4.22 eV (Quantum ESPRESSO, which checks it, gives 4.28 eV). It is direct. In plain PBEsol, on the same structure, the gap is 3.21 eV."]}, "run_times": {"this_calculation": ["Octopus, PBEsol ACBN0 self-consistent DFT+U ground state with a second run without U (20 atoms, 32 k-points, 34×34×46 real-space grid): 25 min on 16 vCPUs (AMD EPYC)."]}}